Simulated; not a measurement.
{"formula": "Ba4As2O", "space_group": "I4mm", "property": "refractive index and optical absorption", "method": {"name": "r²SCAN+rVV10 by independent particles, moved to HSE06's gap, without excitons, local fields, phonons or spin–orbit coupling", "program": "dft", "known_error": "In our tests on 54 crystals with direct gaps over 1.2 eV, it missed the refractive index measured below the gap by 3% on average, while Abbe numbers were about a quarter too high, and absorption near the edge was often only half the measured."}, "notes": ["The onsets share the error of HSE06's gap. In our tests on 150 semiconductors to which it gave 1 to 4 eV, HSE06 missed the measured gap by 0.3 eV on average, and was up to about 1 eV too narrow in ionic ones.", "Coordinates of k are in the reciprocal axes of the conventional cell."], "caution": "Some of these results are doubtful; see the notes after them.", "structure": {"cell": {"a": 5.103, "c": 17.462}, "sites": [["Ba", "2a", 0, 0, 0], ["Ba", "2a", 0, 0, 0.354], ["Ba", "4b", 0, 0.5, 0.1724], ["As", "2a", 0, 0, 0.5366], ["As", "2a", 0, 0, 0.8075], ["O", "2a", 0, 0, 0.1531]], "relaxed_in": "r²SCAN+rVV10", "starting_structure": "a guess, made by putting other elements into another crystal's structure, and relaxing or resizing it with learned potentials"}, "values": {"refractive_index_at_long_wavelengths": 2.75, "electronic_permittivity": 7.57, "refractive_index_at_589_nm": 3.19, "refractive_index_at_589_nm_by_polarisation": {"across c": 3.12, "along c": 3.35}, "birefringence_at_long_wavelengths": 0.039, "birefringence_at_589_nm": 0.231, "abbe_number": null, "onset_of_direct_absorption_at_1_per_μm_eV": 1.26, "onset_above_band_gap_eV": 0.03, "onset_of_direct_absorption_at_10_per_μm_eV": 2.3, "direct_absorption_at_589_nm_per_μm": 7.9, "efficiency_of_an_ideal_solar_cell_0.5_μm_thick_by_direct_absorption_percent": 31.3}, "ground_state": {"method": "r²SCAN+rVV10", "program": "dft", "energy_above_hull_meV_per_atom": 0, "magnetic_order": "none"}, "notes_on_the_results": {"notes": ["Every transition is moved up by 0.30 eV, which makes the least direct gap 1.23 eV, as in HSE06. That is also its band gap.", "The transition across r²SCAN+rVV10's least direct gap, at the zone-boundary point k = (0, 0, 1), is allowed: its Kane energy 2|p|²/m is 2.29 eV, as a mean over polarisations (3.4 across c and 0.00 along c). That is summed over the 2 transitions within about 0.03 eV of the lowest.", "Some polarisation reaches 1 per μm at 1.25 eV, and at 1.85 eV all of them do, a spread of 0.60 eV. By axis, it is first reached at 1.25 eV across c and 1.85 eV along c.", "Up to 8 eV, the mean ε₂, smoothed by 0.1 eV, has peaks of 9.1 at 3.0 eV, 8.3 at 3.8 eV and 8.0 at 4.6 eV.", "Light of 589 nm lies above the direct gap, so the index there is the real part of a complex one, which we haven't tested and which can change fast with the wavelength. The mean index rises by 0.3359 from 656 to 486 nm, for an Abbe number of 6.5, which doesn't count, since the crystal absorbs at or near those wavelengths.", "Sunlight (AM1.5G) offers 38.4 mA/cm² above the band gap of 1.23 eV, of which a film 500 nm thick on a mirror, with no reflection at its front, absorbs 36.3. With only the radiative loss of a perfect absorber with that gap, a film's efficiency would be 31.3%.", "Spin–orbit coupling, which is left out, narrows the band gap by 0.09 eV, and may move the onsets by as much.", "The remaining notes are on the crystal's structure and ground state.", "At its size, the gap in r²SCAN+rVV10 is typically 20 to 40% too narrow, by our tests, and can be under half the real one."]}, "run_times": {"this_property": ["HSE06 single point with band energies (7 atoms, 64 k-points, bands at 2 k-points): 29 s on 16 vCPUs (AMD EPYC).", "r²SCAN+rVV10 single point with independent-particle optics, 2 runs (7 atoms, 147 k-points): 26 s (1 k-point for the optics, 33 empty bands) and 3.0 min (60 empty bands, k·p interpolation between the k-points) on 4 vCPUs (AMD EPYC).", "Together these used 22 vCPU-minutes."]}}